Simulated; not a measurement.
{"formula": "SrAu3Sn2", "space_group": "C2/m", "property": "optical response and colour of a metal", "method": {"name": "r²SCAN", "program": "dft", "known_error": "In our tests on 21 metals, its reflectance near 633 nm missed the measured one by 4 percentage points in the median, but by 19 to 28 in copper, TiN and AuAl₂, and in an earlier test by 38 in VN."}, "notes": ["The spectrum is that of independent particles, without local fields or spin–orbit coupling. The free electrons' damping isn't calculated, but taken as 0.1 eV. The transitions between bands are smeared by 0.1 eV, and their lifetimes, which would smooth peaks and dips, are left out.", "A reflectance is a flat surface's at normal incidence, and the colour is that of its mirror reflection in daylight. They and ε are means over polarisations. The film is free-standing and has that mean ε, and the sunlight is AM1.5G. The sphere is far smaller than the wavelength, and a value for a range is a mean over photon energy.", "r²SCAN puts the filled d bands of Au too high, so any transitions from them begin too low, in a true metal by some tenths of an eV.", "The lowest plasmon is taken as the first energy at which ε₁ rises through zero with an ε₂ under 2, or under 5 if that zero is sharp. The strongest peak of energy loss can lie far higher. Over 8 eV ε₁ often grazes zero, so the plasmon can be many eV wide, and another zero could have counted. Its energy hasn't been tested against measurement."], "caution": "The crystal's structure or ground state is in some doubt; see the notes after the results.", "structure": {"cell": {"a": 17.139, "b": 4.844, "c": 6.869, "beta": 103}, "sites": [["Sr", "4i", 0.1195, 0, 0.1648], ["Au", "4i", 0.0658, 0, 0.6747], ["Au", "4i", 0.3025, 0, 0.0715], ["Au", "4i", 0.3627, 0, 0.4932], ["Sn", "4i", 0.2297, 0, 0.6774], ["Sn", "4i", 0.4856, 0, 0.2239]], "relaxed_in": "r²SCAN", "starting_structure": "a calculated one from the Alexandria database"}, "values": {"unscreened_plasma_energy_of_free_electrons_eV": 4.12, "least_unscreened_plasma_energy_over_polarisations_eV": 3.38, "polarisation_of_plasmon_and_onset": "in the direction in which the crystal conducts best", "lowest_plasmon_eV": 11.63, "interband_onset_eV": null, "reflectance_percent": {"450 nm": 61, "550 nm": 61, "633 nm": 63, "650 nm": 64}, "permittivity_at_633_nm": {"ε1": -7.3, "ε2": 22}, "interband_ε2": {"0.5 eV": 60, "0.75 eV": 50, "1 eV": 41, "1.25 eV": 32, "1.5 eV": 31, "2 eV": 21, "3 eV": 13, "5 eV": 4.6}, "plasmonic_quality_−ε1/ε2_at_633_nm": 0.33, "colour_CIELAB": {"L*": 82, "a*": 1, "b*": 0, "C*": 1}, "sunlight_absorbed_by_an_opaque_piece_percent": 35, "daylight_through_a_10_nm_film_percent": 21, "width_of_hyperbolic_range_eV": 0.0, "absorption_of_a_small_sphere_in_water_um2_per_um3": {"400 to 700 nm": 15, "700 to 1350 nm": 4.2}, "mean_interband_ε2_from_800_to_2500_nm": 41}, "ground_state": {"method": "r²SCAN", "program": "dft", "energy_above_hull_meV_per_atom": 36, "magnetic_order": "none"}, "notes_on_the_results": {"notes": ["The free electrons' plasma energy is 4.12 eV (4.5 along b, 4.4 at 19° from a and 3.4 at 32° from c). The plasmon is given for light polarised in the direction in which the crystal conducts best. With the transitions between bands, the lowest plasmon lies at 11.63 eV, where that polarisation's ε₁ rises through zero and ε₂, with the free electrons' part, is 1.1.", "For light polarised in the direction in which the crystal conducts best, the ε₂ of the transitions between bands is already over 1 at 0.3 eV, the lowest energy that is looked at, so no onset is given. A clear window, in which it stays under 1 just above the plasmon, is looked for only where the plasmon lies under 5 eV.", "At 633 nm, depending on the polarisation, the reflectance runs from 59 to 68%, a contrast of 8 points by the unrounded values.", "The absorption of a small sphere of it in water has no strong, clear peak between 0.5 and 5 eV, but rises to 102 μm² per μm³ by 5 eV. The sphere's plasmon needs ε₁ near −3.5 and a small ε₂.", "From 0.55 eV to 1.61 eV, ε₁ is negative for one polarisation and positive for another. But to count as hyperbolic it has to be larger in size than ε₂ in both, and no such range is 0.05 eV wide. Within that stretch it comes nearest at 1.28 eV, where ε is −19 + 36i at 29° from c and 13 + 33i at 42° from a.", "The remaining notes are on the crystal's structure and ground state.", "The crystal lies 36 meV per atom above another structure of this formula, one built by analogy with a form of BaAu₃Sn₂, in space group C2/m too but with its atoms arranged differently."]}, "run_times": {"this_property": ["r²SCAN single point with independent-particle optics (12 atoms, 240 k-points, 120-point k-mesh for the optics, 185 bands, k·p interpolation between the k-points): 62 s on 16 vCPUs (AMD EPYC)."]}}